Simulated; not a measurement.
{"material": "P6₂22 NbGe₂(10-10) on Fm-3m PrH₂(110)", "family": "joints between two conductors", "design": {"substrate": "PrH2", "film": "NbGe2", "fit": 1}, "method": "One abrupt interface between two stoichiometric slabs in vacuum, at 0 K, with the film strained to the substrate. Indices are on the axes of each space group's standard setting. Each crystal was relaxed beforehand in r²SCAN+rVV10 in VASP. The learned potential PET-MAD ranked its faces and endings, and with D3 chose the arrangement, and but for magnetic metals and some other magnets set the film's thinning and inner displacements and each slab's far face, which DFT holds as they are. r²SCAN+rVV10 in our DFT code (PAW, 480 eV, dipole correction) relaxed up to 6 Å on each side of the interface, and the same atoms of each slab alone, for up to three pairs of endings. The values are those of the pair with the highest work of separation less the cost of its two cuts, which is the potential's less what the bare slabs gain in DFT.", "check_against_measurements": {"summary": "The works were compared with published values for 30 pairs. The 6 pairs of solid elements, whose values rest on estimated surface energies, were 0.27 J/m² off (root mean square), but the 24 of a metal on a carbide, nitride or boride, mostly measured as liquid drops and then raised by 28% (the median by which the solid metals' calculated surface energies exceed their liquids' measured surface tensions), were 1.3 J/m² too high on average, and their differences hardly beat predicting none (1.15 against 1.26 J/m²). The work functions of 41 faces, nearly all of elements, were 0.31 eV off, and 0.11 eV too low on average. Works between other compounds, and the distance, are unchecked. About a fifth of the library was added after this comparison: most of its magnets, ordered alloys and semimetals, every crystal of over 24 atoms, and those with Pr, Nd or a noble gas.", "properties": {"work of separation": {"bar": "missed, with an error in a change of 1.18 J/m², against a bar of 0.45 and 1.44 for predicting no change", "least_change_taken_as_resolved": "1.45 J/m²"}, "contact potential": {"bar": "missed, with an error in a change of 0.41 eV, against a bar of 0.30 and 0.82 for predicting no change", "least_change_taken_as_resolved": "0.45 eV"}}}, "warnings": ["The 4f electrons of Pr are held in the core, as for a trivalent atom, by pslibrary's PAW files with an added f projector that was set by agreement with VASP.", "Nothing tests how far the two crystals would react in time, or whether this interface could be grown. Other faces, endings or oxygen contents can give very different values."], "caution": "Some of these results are doubtful; see the notes after them.", "substrate": {"formula": "PrH2", "space_group": "Fm-3m", "lattice_lengths_A": [5.542, 5.542, 5.542], "face": "(110)", "cells_in_the_ending": 1, "outer_planes_before_relaxing": "PrH₂, PrH₂ at 2.0 Å", "on_the_relaxed_bare_face": "each element's outermost atom lies at a depth of 0.0 Å for H and 0.2 Å for Pr", "bare_work_function_eV": 1.87}, "film": {"formula": "NbGe2", "space_group": "P6_222", "lattice_lengths_A": [4.957, 4.957, 6.768], "face": "(10-10)", "cells_in_the_ending": 1, "outer_planes_before_relaxing": "Ge₂, Ge at 0.7 Å, Nb₂ at 1.4 Å, Ge at 2.2 Å", "on_the_relaxed_bare_face": "each element's outermost atom lies at a depth of 0.0 Å for Ge and 1.4 Å for Nb", "note": "The lattice lengths are the unstrained crystal's, and the bare levels the strained film's.", "bare_work_function_eV": 4.61}, "fit": "2 cells of NbGe₂(10-10) on 3 of PrH₂(110), with [0001] along [1-1-2], in 65.1 Å² and 108 atoms; the film is strained by +0.3% and −3.2% in the plane and +0.7% along its normal", "values": {"work_of_separation_J_per_m2": 2.09, "shortest_distance_across_A": 1.73, "contact_potential_eV": 2.74}, "standard_errors": {}, "definitions": {"work_of_separation_J_per_m2": "The energy to part the interface into two relaxed slabs, with the film still strained.", "shortest_distance_across_A": "The shortest distance between an atom of the substrate and one of the film.", "contact_potential_eV": "The film's work function less the substrate's, on the bare faces that join."}, "search": ["the learned potential PET-MAD, with D3's dispersion, relaxed 32 placings of 2 pairs of endings, and has a work of separation of 2.44 J/m² for this one", "PrH₂ ends, before relaxing and in one cell of its face, in PrH₂, PrH₂ at 2.0 Å", "NbGe₂ ends, before relaxing and in one cell of its face, in Ge₂, Ge at 0.7 Å, Nb₂ at 1.4 Å, Ge at 2.2 Å", "NbGe₂ is chiral, and the search may have laid it in either hand", "the potential has no spin, and was given La in place of Pr"], "other_endings": ["in the same DFT with NbGe₂ ending in Nb, Ge₂ at 0.7 Å, Ge at 1.4 Å, Nb₂ at 2.1 Å, which ranks 0.15 J/m² behind: contact potential +1.93 eV and work of separation 1.94 J/m², with a bare work function of 3.80 eV for NbGe₂ and Nb–H nearest across (its joined cell's furthest atom, of H, moved 0.41 Å)"], "bonding": "shortest distance across 1.73 Å (Ge–H, the film's atom first); contacts within 1.17 times their covalent radii and 0.7 Å of both atoms' shortest: Ge–H 1.5 per nm² at 1.73 Å, Ge–Pr 12.3 per nm² at 2.88–3.59 Å, Nb–Pr 3.1 per nm² at 3.34–3.36 Å", "structure": {"cell_A": [[3.918, 5.542, 0.0], [-7.837, 5.542, 0.0], [0.0, 0.0, 38.4]], "symbols": "Pr H H Pr H H Pr H H Pr H H Pr H H Pr H H Pr H H Pr H H Pr H H Pr H H Pr H H Pr H H Pr H H Pr H H Pr H H Pr H H Pr H H Pr H H Nb Ge Ge Ge Nb Nb Ge Ge Ge Nb Ge Ge Ge Nb Nb Ge Ge Ge Nb Ge Ge Ge Nb Nb Ge Ge Ge Nb Ge Ge Ge Nb Nb Ge Ge Ge Nb Ge Ge Ge Nb Nb Ge Ge Ge Nb Ge Ge Ge Nb Nb Ge Ge Ge", "substrate_atoms": 54, "positions_from_the_learned_potential_A": [[-1.96, 8.32, 7.63], [-3.92, 4.1, 7.39], [-3.92, 6.98, 7.38], [-3.92, 5.54, 9.42], [-1.97, 6.94, 9.45], [-1.97, 9.69, 9.45], [-1.96, 8.31, 11.47], [-3.92, 9.73, 11.46], [-0.0, 6.9, 11.46], [-3.89, 5.56, 13.58], [-1.96, 7.01, 13.44], [-1.94, 9.63, 13.47], [-1.96, 8.29, 15.51], [-3.98, 9.61, 15.42], [-3.9, 6.93, 15.52], [-3.95, 5.5, 17.56], [-1.86, 5.75, 15.26], [-5.94, 5.49, 15.42], [1.96, 2.78, 7.63], [-3.92, 9.64, 7.39], [-0.0, 1.44, 7.38], [3.91, 5.54, 9.42], [-5.89, 6.94, 9.45], [1.95, 4.15, 9.45], [1.96, 2.77, 11.47], [-0.01, 4.19, 11.46], [-3.92, 6.9, 11.46], [-3.9, 11.05, 13.49], [-5.86, 6.94, 13.4], [1.92, 4.16, 13.44], [-5.86, 8.21, 15.46], [0.01, 3.98, 15.32], [-0.01, 1.48, 15.33], [-0.02, 0.11, 17.28], [-5.87, 6.88, 17.33], [2.09, 4.07, 17.44], [-1.96, 2.78, 7.63], [-0.0, 4.1, 7.39], [-0.0, 6.98, 7.38], [-0.0, 5.54, 9.42], [-1.97, 1.39, 9.45], [-1.97, 4.15, 9.45], [-1.96, 2.77, 11.47], [-3.92, 4.19, 11.46], [-0.0, 1.35, 11.46], [-0.08, 5.58, 13.52], [1.95, 6.93, 13.41], [-1.96, 4.08, 13.47], [-1.95, 2.7, 15.49], [-3.91, 4.08, 15.5], [-0.0, 7.01, 15.44], [0.01, 5.36, 17.25], [1.96, 5.77, 15.64], [-2.0, 4.22, 17.22], [-5.9, 6.89, 31.02], [1.39, 7.13, 30.77], [2.47, 3.89, 30.77], [-0.03, 2.73, 30.03], [3.57, 5.73, 29.13], [0.31, 5.28, 29.13], [-5.9, 6.89, 28.35], [2.25, 3.87, 27.78], [1.61, 7.14, 27.77], [-0.02, 2.73, 26.98], [3.58, 5.7, 26.31], [0.29, 5.3, 26.32], [-5.9, 6.89, 25.6], [1.6, 7.1, 24.85], [2.27, 3.9, 24.85], [-0.03, 2.73, 24.08], [0.32, 5.27, 23.4], [3.56, 5.74, 23.4], [-5.91, 6.87, 22.71], [1.67, 7.12, 21.99], [2.23, 3.89, 22.03], [-0.05, 2.71, 21.28], [3.56, 5.68, 20.61], [0.33, 5.3, 20.61], [-5.91, 6.81, 19.78], [2.06, 3.83, 19.23], [-2.09, 1.62, 18.98], [-1.98, 4.12, 31.02], [-2.52, 9.9, 30.77], [-1.45, 6.66, 30.77], [-3.95, 5.5, 30.03], [-0.35, 8.5, 29.13], [-3.61, 8.05, 29.13], [-1.98, 4.12, 28.35], [-1.67, 6.64, 27.78], [-2.3, 9.91, 27.77], [-3.94, 5.5, 26.98], [-0.34, 8.48, 26.31], [-3.63, 8.07, 26.32], [-1.98, 4.12, 25.6], [-2.32, 9.87, 24.85], [-1.65, 6.67, 24.85], [-3.93, 5.5, 24.08], [-3.56, 8.03, 23.4], [-0.38, 8.52, 23.39], [-2.0, 4.15, 22.72], [-2.26, 9.87, 21.94], [-1.68, 6.64, 21.95], [-3.97, 5.48, 21.22], [-0.3, 8.48, 20.55], [-3.66, 8.03, 20.56], [-1.94, 4.11, 19.78], [-1.79, 6.94, 18.96], [-2.14, 9.53, 18.92]], "relaxed_positions_A": [[-1.96, 8.32, 7.63], [-3.92, 4.1, 7.39], [-3.92, 6.98, 7.38], [-3.92, 5.54, 9.42], [-1.97, 6.94, 9.45], [-1.97, 9.69, 9.45], [-1.96, 8.31, 11.47], [-3.92, 9.73, 11.46], [-0.0, 6.9, 11.46], [-3.92, 5.52, 13.45], [-1.98, 6.97, 13.36], [-1.95, 9.63, 13.39], [-1.95, 8.27, 15.36], [-3.93, 9.58, 15.4], [-3.89, 6.97, 15.45], [-3.93, 5.56, 17.49], [-1.82, 5.73, 15.3], [-6.0, 5.58, 15.23], [1.96, 2.78, 7.63], [-3.92, 9.64, 7.39], [-0.0, 1.44, 7.38], [3.91, 5.54, 9.42], [-5.89, 6.94, 9.45], [1.95, 4.15, 9.45], [1.96, 2.77, 11.47], [-0.01, 4.19, 11.46], [-3.92, 6.9, 11.46], [-3.89, 11.07, 13.41], [-5.88, 6.93, 13.31], [1.95, 4.17, 13.35], [-5.84, 8.22, 15.26], [0.03, 3.96, 15.26], [-0.01, 1.54, 15.28], [0.05, 0.13, 17.14], [-5.85, 6.92, 17.14], [2.09, 4.02, 17.37], [-1.96, 2.78, 7.63], [-0.0, 4.1, 7.39], [-0.0, 6.98, 7.38], [-0.0, 5.54, 9.42], [-1.97, 1.39, 9.45], [-1.97, 4.15, 9.45], [-1.96, 2.77, 11.47], [-3.92, 4.19, 11.46], [-0.0, 1.35, 11.46], [-0.04, 5.55, 13.41], [1.96, 6.92, 13.36], [-1.97, 4.12, 13.38], [-2.0, 2.72, 15.38], [-3.94, 4.1, 15.45], [-0.0, 7.04, 15.41], [-0.02, 5.36, 17.1], [1.97, 5.68, 15.55], [-2.03, 4.24, 17.1], [-5.91, 6.95, 30.88], [1.39, 7.19, 30.64], [2.46, 3.95, 30.64], [-0.03, 2.79, 29.89], [3.56, 5.79, 28.99], [0.3, 5.34, 29.0], [-5.91, 6.95, 28.21], [2.25, 3.93, 27.64], [1.61, 7.2, 27.64], [-0.03, 2.79, 26.85], [3.57, 5.77, 26.18], [0.28, 5.36, 26.19], [-5.91, 6.95, 25.47], [1.59, 7.16, 24.71], [2.27, 3.96, 24.71], [-0.03, 2.8, 23.96], [0.31, 5.34, 23.25], [3.56, 5.8, 23.26], [-5.9, 6.94, 22.57], [1.66, 7.18, 21.83], [2.22, 3.96, 21.9], [-0.01, 2.79, 21.2], [3.54, 5.76, 20.47], [0.31, 5.41, 20.42], [-5.96, 6.94, 19.61], [2.07, 3.94, 19.11], [-2.06, 1.62, 18.79], [-1.99, 4.18, 30.88], [-2.53, 9.96, 30.64], [-1.46, 6.72, 30.64], [-3.95, 5.56, 29.89], [-0.36, 8.56, 28.99], [-3.62, 8.11, 29.0], [-1.99, 4.18, 28.21], [-1.67, 6.7, 27.64], [-2.31, 9.97, 27.64], [-3.95, 5.56, 26.85], [-0.35, 8.54, 26.18], [-3.63, 8.13, 26.19], [-1.99, 4.18, 25.47], [-2.32, 9.94, 24.71], [-1.65, 6.73, 24.71], [-3.95, 5.56, 23.94], [-3.58, 8.1, 23.22], [-0.38, 8.57, 23.23], [-1.99, 4.18, 22.6], [-2.27, 9.95, 21.74], [-1.71, 6.72, 21.8], [-3.93, 5.54, 21.08], [-0.28, 8.52, 20.4], [-3.67, 8.11, 20.38], [-1.89, 4.06, 19.65], [-1.77, 6.9, 18.85], [-2.08, 9.36, 18.59]], "largest_force_eV_per_A": 0.026}, "notes_on_the_results": {"warnings": ["The joined cell has rearranged, moving an atom of H in PrH₂ by 2.6 Å, and another search could end elsewhere."]}, "run_times": ["structure search with the learned potential PET-MAD and D3 (108 atoms): 254 s on 16 vCPUs (AMD EPYC).", "r²SCAN+rVV10 relaxation of a slab in our DFT code, 5 runs (54 to 108 atoms): 55 to 265 s each on 16 vCPUs (AMD EPYC, Intel Xeon).", "r²SCAN+rVV10 single point of a slab in our DFT code, 5 runs (54 to 108 atoms): 32 to 259 s each on 16 vCPUs (AMD EPYC)."]}